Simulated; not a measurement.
{"material": "IrSn₂ on 3C-SiC(110)", "family": "contacts to silicon carbide", "design": {"semiconductor": "3C-SiC", "face": "(110)", "contact": "IrSn2"}, "name": "IrSn₂ on 3C-SiC(110)", "semiconductor": "3C-SiC", "semiconductor_face": "(110)", "contact": "IrSn2", "contact_structure": "relaxed from COD 9009019", "contact_space_group": "Fm-3m", "spin": "none, so any magnetic order is left out", "terminating_element": null, "segregated_element": null, "method": "Periodic cells of alternating semiconductor and contact, each with two interfaces and its own orientation of the contact, which takes the strain. The learned potential PET-MAD chose each cell's endings and arrangement. Our DFT code then relaxed all but the semiconductor's middle in r²SCAN (PAW, 480 eV). A barrier joins r²SCAN's Fermi level to the bulk's HSE06 band edges through the electrostatic potential in that middle, with spin–orbit coupling in the valence edge. It and the interface energy are means of the cell's two interfaces. The interface energy is against the bulk semiconductor and the strained contact, whose strain energy is the learned potential's, at the chemical potentials given, which are in the middle of any range that is left free, and against the pure element for any added atoms. That with no reservoir has each cell at the potentials that favour it least, of those that the two crystals allow. A relaxation has settled once its forces are under 0.12 eV/Å and the next step promises under 0.03 eV, or once they are under 0.35 eV/Å and two steps have gained under 0.03 eV.", "check_against_measurements": {"summary": "This method failed its comparison with measurements on such contacts. Against 8 published barriers of cleanly laid or reacted contacts on bare 6H-SiC, it was 0.39 eV off (root mean square), and 0.18 eV too high on average. Seven more, on oxygen-covered 3C-SiC, were 0.71 eV too low. Over all 15, the difference between two contacts was 0.51 eV off, which is worse than the 0.41 eV of predicting none, and had the right sign in only 12 of 23 pairs that differ by 0.2 eV or more. Most compounds, and interface energies, are unchecked. The calculated gaps are 0.11 to 0.14 eV under the measured ones in Hara's thesis (Kyoto University). So these values are this method's, and aren't known to be a real contact's.", "properties": {}}, "notes": ["every interface is clean and at 0 K; the search lets the outer 3 to 4 Å of each crystal mix, which for a reactive metal can take up most or all of the contact, as that may be only 11 Å thick", "the search is short and can miss the lowest arrangement, and the barriers have no image lowering or band bending", "the k-mesh is shifted to leave out the zone's centre, so states at a band's very edge aren't sampled; a negative barrier means that the Fermi level lies in the band, and its size is rough", "VASP supplied the band edges' small steps from the k-mesh to the true extrema, and the spin–orbit shift"], "electron_barrier_eV": 0.85, "hole_barrier_eV": 1.38, "hse06_band_gap_eV": 2.22, "interface_energy_J_per_m2": 2.23, "interface_energy_with_no_reservoir_J_per_m2": 2.45, "values_are": "means over the cells", "cells_without_a_result": 0, "barrier_standard_error_eV": 0.21, "barrier_standard_error_is": "from the difference between a cell's two interfaces", "chemical_potentials_against_the_elements_eV": {"Si": -0.36, "C": -0.36, "Ir": -0.57, "Sn": -0.29}, "cells": [{"contact_face": "(311)", "contact_strains_percent": [3.1, -3.3], "area_angstrom2": 67.0, "formula": "C64Ir15Si65Sn26", "electron_barrier_eV": 0.88, "hole_barrier_eV": 1.34, "interface_energy_J_per_m2": 2.31, "rough_electron_barriers_at_the_semiconductors_upper_and_lower_faces_from_the_field_in_its_middle_eV": [0.94, 0.83], "k_mesh": [4, 4, 1], "largest_force_eV_per_angstrom": 0.107, "relaxation_settled": true, "thickest_mixed_layer_angstrom": 0.0, "contact_atoms": 41, "contact_atoms_over_3.6_angstrom_from_the_semiconductors": 24, "structure_from_the_learned_potential": {"lattice_angstrom": [[-6.157, 4.354, 0.0], [-3.079, -8.707, 0.0], [-2.342, 1.093, 33.304]], "species": ["Sn", "Ir", "Sn", "Sn", "Ir", "Sn", "Sn", "Sn", "Ir", "Ir", "Ir", "Si", "Si", "Si", "C", "C", "C", "C", "Si", "Si", "Si", "C", "Si", "Si", "C", "Si", "Si", "C", "C", "C", "C", "Si", "C", "Si", "C", "C", "Si", "Si", "C", "Si", "Si", "C", "Si", "C", "Si", "C", "Si", "C", "Si", "C", "Si", "C", "Si", "C", "Si", "C", "Si", "C", "Si", "C", "Si", "C", "Si", "C", "Si", "C", "Si", "C", "Si", "C", "Si", "C", "Si", "C", "Si", "C", "Si", "C", "Si", "C", "Si", "C", "Si", "C", "Si", "C", "Si", "C", "Si", "C", "Si", "C", "Si", "C", "Si", "C", "Si", "C", "Si", "C", "Si", "C", "Si", "C", "Si", "C", "Si", "C", "Si", "C", "Si", "C", "Si", "C", "Si", "C", "Si", "C", "Si", "C", "C", "C", "Si", "C", "Si", "Si", "C", "Si", "C", "Si", "Si", "Si", "C", "C", "C", "C", "Si", "C", "Si", "Si", "Sn", "Ir", "Ir", "Sn", "Sn", "Sn", "Sn", "Sn", "Ir", "Ir", "Sn", "Sn", "Sn", "Sn", "Ir", "Ir", "Sn", "Sn", "Sn", "Sn", "Ir", "Ir", "Sn", "Sn", "Sn", "Sn", "Ir", "Ir", "Sn", "Sn"], "cartesian_positions_angstrom": [[-5.38, -5.302, -13.818], [-7.898, -4.563, -13.542], [-3.816, -1.135, -13.306], [-2.738, -3.913, -12.82], [-6.308, -0.346, -12.711], [-1.221, 0.558, -12.9], [-7.855, -2.383, -11.892], [-5.352, 2.146, -11.83], [-4.299, -5.81, -11.434], [-1.846, -1.65, -11.412], [-4.543, -2.907, -10.769], [-6.155, -0.028, -10.161], [-6.124, -4.412, -10.06], [-2.986, 0.019, -10.039], [-4.6, 1.034, -10.041], [-4.61, -7.49, -10.001], [-7.767, -3.474, -10.01], [-1.518, -3.277, -9.961], [-0.173, -0.057, -9.932], [-3.042, -4.354, -9.899], [-4.606, -2.105, -8.559], [-6.199, -1.105, -8.552], [-4.612, 2.154, -8.504], [-7.704, -2.242, -8.508], [-6.156, -5.443, -8.475], [-1.552, -2.195, -8.44], [-4.615, -6.504, -8.448], [-3.051, -1.039, -8.445], [-6.171, 3.222, -8.421], [-3.06, -5.459, -8.408], [-4.613, -3.251, -6.987], [-6.171, -0.009, -6.968], [-4.624, 1.082, -6.946], [-6.157, -4.342, -6.947], [-7.7, -3.271, -6.932], [-4.612, -7.612, -6.91], [-3.073, 0.014, -6.914], [-3.081, -8.713, -6.912], [-1.543, -3.27, -6.902], [-3.07, -4.344, -6.904], [-4.617, -2.176, -5.412], [-6.158, -5.436, -5.398], [-4.62, 2.173, -5.398], [-6.157, -1.09, -5.409], [-1.538, -2.176, -5.38], [-3.082, -5.441, -5.375], [-4.619, -6.527, -5.382], [-3.078, -1.088, -5.383], [-7.697, -2.176, -5.393], [-6.156, 3.263, -5.377], [-3.079, 0.0, -3.848], [-4.618, -3.265, -3.848], [-6.157, -4.354, -3.848], [-4.618, 1.088, -3.848], [0.0, 0.0, -3.848], [-1.539, -3.265, -3.848], [-3.079, -4.354, -3.848], [-1.539, 1.088, -3.848], [-6.157, 0.0, -3.848], [-7.696, -3.265, -3.848], [-4.618, -6.531, -2.309], [-3.079, -1.088, -2.309], [-4.618, -2.177, -2.309], [-6.157, -5.442, -2.309], [-7.696, -2.177, -2.309], [-6.157, 3.265, -2.309], [-1.539, -2.177, -2.309], [-3.079, -5.442, -2.309], [-4.618, 2.177, -2.309], [-6.157, -1.088, -2.309], [-3.079, -4.354, -0.77], [-1.539, 1.088, -0.77], [-3.079, 0.0, -0.77], [-4.618, -3.265, -0.77], [-6.157, 0.0, -0.77], [-7.696, -3.265, -0.77], [0.0, 0.0, -0.77], [-1.539, -3.265, -0.77], [-6.157, -4.354, -0.77], [-4.618, 1.088, -0.77], [-1.539, -2.177, 0.77], [-3.079, -5.442, 0.77], [-4.618, -6.531, 0.77], [-3.079, -1.088, 0.77], [-4.618, 2.177, 0.77], [-6.157, -1.088, 0.77], [-7.696, -2.177, 0.77], [-6.157, 3.265, 0.77], [-4.618, -2.177, 0.77], [-6.157, -5.442, 0.77], [0.0, 0.0, 2.309], [-1.539, -3.265, 2.309], [-3.079, -4.354, 2.309], [-1.539, 1.088, 2.309], [-6.157, -4.354, 2.309], [-4.618, 1.088, 2.309], [-6.157, 0.0, 2.309], [-7.696, -3.265, 2.309], [-3.079, 0.0, 2.309], [-4.618, -3.265, 2.309], [-7.696, -2.177, 3.848], [-6.157, 3.265, 3.848], [-1.539, -2.177, 3.848], [-3.079, -5.442, 3.848], [-4.618, -2.177, 3.848], [-6.157, -5.442, 3.848], [-4.618, 2.177, 3.848], [-6.157, -1.088, 3.848], [-4.618, -6.531, 3.848], [-3.079, -1.088, 3.848], [-6.157, -0.009, 5.405], [-7.695, -3.256, 5.387], [0.003, 0.018, 5.384], [-1.535, -3.262, 5.402], [-3.077, 0.006, 5.389], [-4.621, -3.281, 5.375], [-6.169, -4.354, 5.374], [-4.625, 1.083, 5.394], [-3.071, -4.356, 5.401], [-1.537, 1.102, 5.39], [-6.182, -5.462, 6.897], [-6.153, 3.302, 6.913], [-4.618, -2.215, 6.92], [-3.098, -1.126, 6.917], [-4.654, 2.173, 6.94], [-1.513, -2.148, 6.951], [-6.142, -1.108, 6.947], [-7.69, -2.184, 6.962], [-3.055, -5.435, 6.961], [-4.621, -6.528, 6.967], [-6.196, -4.324, 8.374], [-3.1, 0.004, 8.393], [-4.582, -3.385, 8.413], [-1.618, 1.07, 8.442], [-4.656, 1.054, 8.502], [-1.454, -3.151, 8.512], [-2.936, -4.333, 8.513], [-7.698, -3.227, 8.522], [-3.117, -8.675, 8.515], [-6.24, -0.033, 8.526], [-3.356, 2.335, 10.0], [-6.282, 2.506, 10.085], [-7.49, -1.662, 10.126], [-4.945, -2.207, 10.171], [-2.425, -0.9, 10.912], [-3.755, -5.353, 11.103], [-8.86, -3.846, 11.574], [-7.346, 0.569, 11.733], [-2.259, 1.426, 12.267], [-3.763, -2.966, 12.379], [-4.869, 2.113, 12.747], [-6.399, -2.196, 12.846], [-5.182, -4.955, 13.789], [-3.608, -0.604, 13.794], [-6.161, 0.156, 14.256], [-7.754, -4.208, 14.151], [-4.104, -7.753, 14.661], [-2.545, -3.426, 14.74], [-6.015, 2.548, 15.615], [-7.555, -1.827, 15.688], [-3.943, -5.374, 16.188], [-2.43, -1.081, 16.204], [-5.015, -0.218, 16.753], [-6.517, -4.57, 16.632], [-3.783, -3.036, 17.605], [-2.247, 1.325, 17.466], [-4.768, 2.171, 18.01], [-6.301, -2.198, 18.124], [-2.687, -5.748, 18.619], [-1.177, -1.654, 18.568]]}, "structure_relaxed_in_r2scan": {"lattice_angstrom": [[-6.157, 4.354, 0.0], [-3.079, -8.707, 0.0], [-2.269, 1.055, 33.309]], "species": ["Sn", "Ir", "Sn", "Sn", "Ir", "Sn", "Sn", "Sn", "Ir", "Ir", "Ir", "Si", "Si", "Si", "C", "C", "C", "C", "Si", "Si", "Si", "C", "Si", "Si", "C", "Si", "Si", "C", "C", "C", "C", "Si", "C", "Si", "C", "C", "Si", "Si", "C", "Si", "Si", "C", "Si", "C", "Si", "C", "Si", "C", "Si", "C", "Si", "C", "Si", "C", "Si", "C", "Si", "C", "Si", "C", "Si", "C", "Si", "C", "Si", "C", "Si", "C", "Si", "C", "Si", "C", "Si", "C", "Si", "C", "Si", "C", "Si", "C", "Si", "C", "Si", "C", "Si", "C", "Si", "C", "Si", "C", "Si", "C", "Si", "C", "Si", "C", "Si", "C", "Si", "C", "Si", "C", "Si", "C", "Si", "C", "Si", "C", "Si", "C", "Si", "C", "Si", "C", "Si", "C", "Si", "C", "Si", "C", "C", "C", "Si", "C", "Si", "Si", "C", "Si", "C", "Si", "Si", "Si", "C", "C", "C", "C", "Si", "C", "Si", "Si", "Sn", "Ir", "Ir", "Sn", "Sn", "Sn", "Sn", "Sn", "Ir", "Ir", "Sn", "Sn", "Sn", "Sn", "Ir", "Ir", "Sn", "Sn", "Sn", "Sn", "Ir", "Ir", "Sn", "Sn", "Sn", "Sn", "Ir", "Ir", "Sn", "Sn"], "cartesian_positions_angstrom": [[-5.4, -5.249, -13.79], [-7.92, -4.556, -13.555], [-3.879, -1.166, -13.276], [-2.756, -3.924, -12.851], [-6.329, -0.312, -12.685], [-1.238, 0.546, -12.959], [-7.802, -2.401, -11.886], [-5.358, 2.165, -11.807], [-4.274, -5.851, -11.473], [-1.874, -1.652, -11.454], [-4.517, -2.97, -10.763], [-6.162, -0.0, -10.166], [-6.112, -4.389, -10.005], [-2.972, 0.022, -10.044], [-4.588, 1.029, -10.034], [-4.594, -7.487, -9.999], [-7.752, -3.478, -9.988], [-1.53, -3.263, -9.953], [-0.157, -0.047, -9.922], [-3.017, -4.388, -9.903], [-4.601, -2.121, -8.556], [-6.193, -1.104, -8.565], [-4.605, 2.148, -8.492], [-7.692, -2.244, -8.488], [-6.149, -5.452, -8.46], [-1.558, -2.189, -8.432], [-4.608, -6.513, -8.438], [-3.055, -1.042, -8.449], [-6.167, 3.22, -8.424], [-3.049, -5.471, -8.409], [-4.606, -3.255, -6.984], [-6.171, -0.006, -6.967], [-4.623, 1.08, -6.94], [-6.149, -4.346, -6.932], [-7.694, -3.28, -6.922], [-4.609, -7.617, -6.908], [-3.074, 0.014, -6.912], [-3.078, -8.717, -6.905], [-1.541, -3.268, -6.899], [-3.064, -4.347, -6.902], [-4.616, -2.177, -5.409], [-6.157, -5.441, -5.396], [-4.621, 2.173, -5.393], [-6.154, -1.089, -5.412], [-1.538, -2.175, -5.375], [-3.078, -5.442, -5.378], [-4.616, -6.526, -5.377], [-3.079, -1.088, -5.386], [-7.694, -2.175, -5.389], [-6.155, 3.261, -5.377], [-3.079, 0.0, -3.848], [-4.618, -3.265, -3.848], [-6.157, -4.354, -3.848], [-4.618, 1.088, -3.848], [0.0, 0.0, -3.848], [-1.539, -3.265, -3.848], [-3.079, -4.354, -3.848], [-1.539, 1.088, -3.848], [-6.157, 0.0, -3.848], [-7.696, -3.265, -3.848], [-4.618, -6.531, -2.309], [-3.079, -1.088, -2.309], [-4.618, -2.177, -2.309], [-6.157, -5.442, -2.309], [-7.696, -2.177, -2.309], [-6.157, 3.265, -2.309], [-1.539, -2.177, -2.309], [-3.079, -5.442, -2.309], [-4.618, 2.177, -2.309], [-6.157, -1.088, -2.309], [-3.079, -4.354, -0.77], [-1.539, 1.088, -0.77], [-3.079, 0.0, -0.77], [-4.618, -3.265, -0.77], [-6.157, 0.0, -0.77], [-7.696, -3.265, -0.77], [0.0, 0.0, -0.77], [-1.539, -3.265, -0.77], [-6.157, -4.354, -0.77], [-4.618, 1.088, -0.77], [-1.539, -2.177, 0.77], [-3.079, -5.442, 0.77], [-4.618, -6.531, 0.77], [-3.079, -1.088, 0.77], [-4.618, 2.177, 0.77], [-6.157, -1.088, 0.77], [-7.696, -2.177, 0.77], [-6.157, 3.265, 0.77], [-4.618, -2.177, 0.77], [-6.157, -5.442, 0.77], [0.0, 0.0, 2.309], [-1.539, -3.265, 2.309], [-3.079, -4.354, 2.309], [-1.539, 1.088, 2.309], [-6.157, -4.354, 2.309], [-4.618, 1.088, 2.309], [-6.157, 0.0, 2.309], [-7.696, -3.265, 2.309], [-3.079, 0.0, 2.309], [-4.618, -3.265, 2.309], [-7.696, -2.177, 3.848], [-6.157, 3.265, 3.848], [-1.539, -2.177, 3.848], [-3.079, -5.442, 3.848], [-4.618, -2.177, 3.848], [-6.157, -5.442, 3.848], [-4.618, 2.177, 3.848], [-6.157, -1.088, 3.848], [-4.618, -6.531, 3.848], [-3.079, -1.088, 3.848], [-6.159, -0.01, 5.401], [-7.695, -3.257, 5.388], [0.0, 0.02, 5.38], [-1.538, -3.264, 5.398], [-3.082, 0.009, 5.386], [-4.623, -3.284, 5.376], [-6.17, -4.356, 5.37], [-4.628, 1.084, 5.397], [-3.074, -4.357, 5.397], [-1.54, 1.101, 5.392], [-6.185, -5.458, 6.895], [-6.158, 3.304, 6.917], [-4.623, -2.219, 6.912], [-3.102, -1.131, 6.912], [-4.658, 2.179, 6.936], [-1.516, -2.149, 6.938], [-6.146, -1.114, 6.944], [-7.695, -2.189, 6.957], [-3.058, -5.438, 6.958], [-4.626, -6.528, 6.958], [-6.204, -4.328, 8.385], [-3.11, -0.004, 8.377], [-4.584, -3.387, 8.416], [-1.631, 1.078, 8.454], [-4.66, 1.064, 8.502], [-1.453, -3.15, 8.498], [-2.936, -4.327, 8.494], [-7.708, -3.231, 8.52], [-3.126, -8.683, 8.526], [-6.239, -0.029, 8.514], [-3.231, 2.304, 9.966], [-6.261, 2.464, 10.091], [-7.525, -1.696, 10.159], [-4.957, -2.202, 10.166], [-2.411, -0.921, 10.896], [-3.736, -5.345, 11.13], [-8.861, -3.868, 11.566], [-7.342, 0.561, 11.759], [-2.25, 1.402, 12.292], [-3.758, -2.955, 12.381], [-4.866, 2.124, 12.69], [-6.42, -2.205, 12.836], [-5.172, -4.968, 13.786], [-3.599, -0.595, 13.788], [-6.151, 0.153, 14.25], [-7.743, -4.226, 14.127], [-4.094, -7.754, 14.675], [-2.54, -3.407, 14.735], [-5.993, 2.541, 15.593], [-7.538, -1.841, 15.665], [-3.925, -5.379, 16.183], [-2.427, -1.069, 16.206], [-4.998, -0.185, 16.763], [-6.5, -4.55, 16.636], [-3.778, -3.032, 17.577], [-2.23, 1.321, 17.483], [-4.751, 2.228, 18.032], [-6.298, -2.186, 18.144], [-2.671, -5.745, 18.603], [-1.189, -1.685, 18.566]]}}, {"contact_face": "(110)", "contact_strains_percent": [-3.3, -3.3], "area_angstrom2": 53.6, "formula": "C48Ir15Si48Sn24", "electron_barrier_eV": 0.81, "hole_barrier_eV": 1.41, "interface_energy_J_per_m2": 2.15, "rough_electron_barriers_at_the_semiconductors_upper_and_lower_faces_from_the_field_in_its_middle_eV": [0.4, 1.22], "k_mesh": [4, 4, 1], "largest_force_eV_per_angstrom": 0.06, "relaxation_settled": true, "thickest_mixed_layer_angstrom": 0.0, "contact_atoms": 39, "contact_atoms_over_3.6_angstrom_from_the_semiconductors": 24, "structure_from_the_learned_potential": {"lattice_angstrom": [[6.157, 4.354, 0.0], [-6.157, 4.354, 0.0], [-4.626, -0.007, 33.306]], "species": ["Sn", "Sn", "Sn", "Sn", "Ir", "Ir", "Ir", "Ir", "Ir", "Ir", "Sn", "Sn", "Sn", "Sn", "Si", "Si", "Si", "Si", "C", "C", "C", "C", "C", "C", "C", "C", "Si", "Si", "Si", "Si", "Si", "C", "Si", "C", "Si", "C", "Si", "C", "Si", "C", "Si", "C", "Si", "C", "Si", "C", "Si", "C", "Si", "C", "Si", "C", "Si", "C", "Si", "C", "Si", "C", "Si", "C", "Si", "C", "Si", "C", "Si", "C", "Si", "C", "Si", "C", "Si", "C", "Si", "C", "Si", "C", "Si", "C", "Si", "C", "Si", "C", "Si", "C", "Si", "C", "Si", "C", "Si", "C", "Si", "C", "Si", "C", "C", "Si", "Si", "Si", "Si", "C", "C", "C", "Si", "C", "C", "C", "C", "Si", "Si", "Si", "Sn", "Sn", "Sn", "Sn", "Ir", "Ir", "Ir", "Ir", "Ir", "Sn", "Sn", "Sn", "Sn", "Sn", "Sn", "Sn", "Sn", "Ir", "Ir", "Sn", "Sn", "Sn", "Sn", "Ir", "Ir"], "cartesian_positions_angstrom": [[0.062, 6.055, -13.258], [0.064, 1.696, -13.266], [3.031, 6.056, -13.252], [-3.128, 6.051, -13.26], [4.626, 3.865, -13.17], [-1.527, 3.865, -13.17], [1.539, 6.053, -10.94], [1.539, 1.698, -10.944], [-1.539, 1.699, -10.941], [-1.537, 6.053, -10.941], [0.009, 8.284, -10.457], [0.009, 3.928, -10.459], [-3.083, 3.931, -10.455], [3.074, 3.929, -10.457], [-1.539, 2.192, -8.493], [-1.539, 6.546, -8.493], [1.539, 6.542, -8.473], [1.539, 2.188, -8.475], [-0.002, 7.589, -8.37], [-3.078, 3.235, -8.37], [-0.002, 3.235, -8.371], [3.08, 3.235, -8.371], [-1.54, 1.079, -6.948], [-1.54, 5.433, -6.948], [-4.618, 5.431, -6.938], [1.539, 5.431, -6.937], [-0.001, 0.008, -6.923], [3.079, 4.362, -6.923], [-0.0, 4.362, -6.924], [-3.078, 4.362, -6.923], [1.54, 6.534, -5.395], [0.0, 3.267, -5.379], [-1.539, 6.533, -5.4], [-3.078, 3.267, -5.379], [-1.539, 2.179, -5.4], [3.079, 3.267, -5.379], [1.54, 2.18, -5.396], [-0.0, 7.62, -5.379], [-3.079, 4.354, -3.848], [1.539, 5.442, -3.848], [0.0, 0.0, -3.848], [-1.539, 5.442, -3.848], [0.0, 4.354, -3.848], [-1.539, 1.088, -3.848], [3.079, 4.354, -3.848], [1.539, 1.088, -3.848], [-1.539, 6.531, -2.309], [-3.079, 3.265, -2.309], [1.539, 2.177, -2.309], [0.0, 7.619, -2.309], [1.539, 6.531, -2.309], [0.0, 3.265, -2.309], [-1.539, 2.177, -2.309], [3.079, 3.265, -2.309], [-6.157, 4.354, -0.77], [-1.539, 5.442, -0.77], [3.079, 4.354, -0.77], [1.539, 1.088, -0.77], [-3.079, 4.354, -0.77], [1.539, 5.442, -0.77], [0.0, 4.354, -0.77], [-1.539, 1.088, -0.77], [1.539, 2.177, 0.77], [0.0, 7.619, 0.77], [-1.539, 2.177, 0.77], [3.079, 3.265, 0.77], [-1.539, 6.531, 0.77], [-3.079, 3.265, 0.77], [1.539, 6.531, 0.77], [0.0, 3.265, 0.77], [3.079, 4.354, 2.309], [1.539, 1.088, 2.309], [0.0, 4.354, 2.309], [-1.539, 1.088, 2.309], [-6.157, 4.354, 2.309], [-1.539, 5.442, 2.309], [-3.079, 4.354, 2.309], [1.539, 5.442, 2.309], [-1.539, 2.177, 3.848], [3.079, 3.265, 3.848], [1.539, 6.531, 3.848], [0.0, 3.265, 3.848], [1.539, 2.177, 3.848], [0.0, 7.619, 3.848], [-1.539, 6.531, 3.848], [-3.079, 3.265, 3.848], [0.003, 4.353, 5.399], [-1.537, 1.088, 5.384], [-3.078, 4.367, 5.347], [1.537, 5.441, 5.384], [3.078, 4.352, 5.405], [-4.618, 5.445, 5.395], [-0.003, -0.0, 5.398], [-1.538, 5.446, 5.396], [-3.079, 3.231, 6.881], [1.522, 6.53, 6.924], [-1.522, 2.176, 6.923], [1.539, 2.198, 6.94], [-1.54, 6.551, 6.941], [0.005, 3.26, 6.955], [-0.006, 7.614, 6.953], [3.078, 3.26, 6.969], [-3.078, 4.502, 8.155], [4.608, 5.437, 8.384], [1.55, 5.438, 8.386], [-4.608, 5.384, 8.422], [-1.549, 5.384, 8.423], [6.132, 4.354, 8.517], [0.026, 4.355, 8.518], [3.079, 4.373, 8.533], [-1.536, 1.808, 10.514], [1.54, 6.163, 10.515], [1.523, 1.677, 10.575], [-1.516, 6.03, 10.581], [3.081, 3.805, 10.885], [0.064, 3.875, 10.906], [-0.06, 8.23, 10.905], [3.081, 6.048, 12.895], [-3.075, 6.061, 13.068], [-4.637, 3.885, 13.119], [-1.515, 3.882, 13.119], [1.476, 3.886, 13.205], [4.687, 3.886, 13.206], [1.59, 1.69, 15.422], [1.595, 6.069, 15.382], [-1.585, 1.715, 15.383], [-1.581, 6.042, 15.422], [0.013, 8.232, 15.495], [-0.001, 3.878, 15.496], [-1.489, 3.874, 17.797], [4.67, 3.878, 17.787], [-4.661, 3.874, 17.798], [1.494, 3.878, 17.79], [3.083, 6.053, 17.688], [-3.074, 6.053, 17.721]]}, "structure_relaxed_in_r2scan": {"lattice_angstrom": [[6.157, 4.354, 0.0], [-6.157, 4.354, 0.0], [-4.644, 0.041, 33.479]], "species": ["Sn", "Sn", "Sn", "Sn", "Ir", "Ir", "Ir", "Ir", "Ir", "Ir", "Sn", "Sn", "Sn", "Sn", "Si", "Si", "Si", "Si", "C", "C", "C", "C", "C", "C", "C", "C", "Si", "Si", "Si", "Si", "Si", "C", "Si", "C", "Si", "C", "Si", "C", "Si", "C", "Si", "C", "Si", "C", "Si", "C", "Si", "C", "Si", "C", "Si", "C", "Si", "C", "Si", "C", "Si", "C", "Si", "C", "Si", "C", "Si", "C", "Si", "C", "Si", "C", "Si", "C", "Si", "C", "Si", "C", "Si", "C", "Si", "C", "Si", "C", "Si", "C", "Si", "C", "Si", "C", "Si", "C", "Si", "C", "Si", "C", "Si", "C", "C", "Si", "Si", "Si", "Si", "C", "C", "C", "Si", "C", "C", "C", "C", "Si", "Si", "Si", "Sn", "Sn", "Sn", "Sn", "Ir", "Ir", "Ir", "Ir", "Ir", "Sn", "Sn", "Sn", "Sn", "Sn", "Sn", "Sn", "Sn", "Ir", "Ir", "Sn", "Sn", "Sn", "Sn", "Ir", "Ir"], "cartesian_positions_angstrom": [[0.084, 6.076, -13.274], [0.09, 1.723, -13.275], [3.017, 6.077, -13.27], [-3.148, 6.077, -13.274], [4.654, 3.889, -13.344], [-1.539, 3.89, -13.344], [1.539, 6.06, -10.916], [1.539, 1.716, -10.931], [-1.557, 1.734, -10.945], [-1.525, 6.088, -10.946], [0.001, 8.318, -10.417], [0.002, 3.95, -10.416], [-3.082, 3.965, -10.413], [3.074, 3.95, -10.412], [-1.541, 2.202, -8.489], [-1.539, 6.556, -8.489], [1.539, 6.544, -8.479], [1.538, 2.189, -8.48], [-0.0, 7.591, -8.364], [-3.08, 3.236, -8.363], [-0.001, 3.233, -8.361], [3.078, 3.232, -8.36], [-1.541, 1.077, -6.951], [-1.539, 5.431, -6.951], [-4.618, 5.43, -6.941], [1.539, 5.43, -6.942], [-0.001, 0.007, -6.908], [3.078, 4.359, -6.908], [-0.001, 4.359, -6.908], [-3.079, 4.361, -6.908], [1.539, 6.536, -5.396], [-0.001, 3.265, -5.373], [-1.539, 6.536, -5.399], [-3.078, 3.266, -5.374], [-1.54, 2.182, -5.399], [3.079, 3.265, -5.373], [1.539, 2.182, -5.397], [-0.0, 7.619, -5.374], [-3.079, 4.354, -3.848], [1.539, 5.442, -3.848], [0.0, 0.0, -3.848], [-1.539, 5.442, -3.848], [0.0, 4.354, -3.848], [-1.539, 1.088, -3.848], [3.079, 4.354, -3.848], [1.539, 1.088, -3.848], [-1.539, 6.531, -2.309], [-3.079, 3.265, -2.309], [1.539, 2.177, -2.309], [0.0, 7.619, -2.309], [1.539, 6.531, -2.309], [0.0, 3.265, -2.309], [-1.539, 2.177, -2.309], [3.079, 3.265, -2.309], [-6.157, 4.354, -0.77], [-1.539, 5.442, -0.77], [3.079, 4.354, -0.77], [1.539, 1.088, -0.77], [-3.079, 4.354, -0.77], [1.539, 5.442, -0.77], [0.0, 4.354, -0.77], [-1.539, 1.088, -0.77], [1.539, 2.177, 0.77], [0.0, 7.619, 0.77], [-1.539, 2.177, 0.77], [3.079, 3.265, 0.77], [-1.539, 6.531, 0.77], [-3.079, 3.265, 0.77], [1.539, 6.531, 0.77], [0.0, 3.265, 0.77], [3.079, 4.354, 2.309], [1.539, 1.088, 2.309], [0.0, 4.354, 2.309], [-1.539, 1.088, 2.309], [-6.157, 4.354, 2.309], [-1.539, 5.442, 2.309], [-3.079, 4.354, 2.309], [1.539, 5.442, 2.309], [-1.539, 2.177, 3.848], [3.079, 3.265, 3.848], [1.539, 6.531, 3.848], [0.0, 3.265, 3.848], [1.539, 2.177, 3.848], [0.0, 7.619, 3.848], [-1.539, 6.531, 3.848], [-3.079, 3.265, 3.848], [0.004, 4.35, 5.399], [-1.536, 1.085, 5.382], [-3.078, 4.371, 5.342], [1.537, 5.438, 5.382], [3.079, 4.354, 5.409], [-4.619, 5.443, 5.386], [-0.004, -0.003, 5.399], [-1.537, 5.443, 5.386], [-3.078, 3.226, 6.874], [1.525, 6.523, 6.917], [-1.523, 2.169, 6.917], [1.544, 2.192, 6.923], [-1.542, 6.546, 6.924], [0.007, 3.253, 6.958], [-0.005, 7.606, 6.958], [3.08, 3.259, 6.974], [-3.078, 4.514, 8.124], [4.6, 5.43, 8.39], [1.56, 5.43, 8.39], [-4.611, 5.377, 8.4], [-1.544, 5.376, 8.4], [6.134, 4.347, 8.525], [0.026, 4.348, 8.525], [3.08, 4.367, 8.554], [-1.516, 1.802, 10.492], [1.52, 6.156, 10.492], [1.503, 1.71, 10.51], [-1.5, 6.064, 10.511], [3.08, 3.74, 10.935], [0.027, 3.903, 10.922], [-0.023, 8.257, 10.922], [3.08, 6.096, 12.7], [-3.078, 6.141, 13.388], [-4.625, 3.951, 13.135], [-1.529, 3.952, 13.135], [1.457, 3.926, 13.209], [4.704, 3.926, 13.208], [1.556, 1.727, 15.569], [1.591, 6.108, 15.402], [-1.587, 1.754, 15.401], [-1.553, 6.081, 15.568], [0.002, 8.268, 15.525], [0.002, 3.914, 15.525], [-1.498, 3.915, 17.882], [4.647, 3.951, 17.867], [-4.66, 3.914, 17.884], [1.509, 3.951, 17.87], [3.082, 6.121, 17.682], [-3.076, 6.101, 17.789]]}}], "notes_on_the_results": {"notes": ["the search could add or remove atoms at the chemical potentials given, as if from a reservoir, and the interface energy includes what that gained; had the two crystals been their only source, with pure elements left over, the same cells would give 2.45 J/m², or less if those elements reacted in turn"]}, "run_times": ["structure search with the learned potential PET-MAD, 2 runs (135 to 170 atoms): 860 to 893 s each on 16 vCPUs (AMD EPYC).", "r²SCAN relaxation in our DFT code, 2 runs (135 to 170 atoms): 96 to 150 s each on 16 vCPUs (AMD EPYC).", "r²SCAN single point in our DFT code (170 atoms): 330 s on 16 vCPUs (AMD EPYC).", "r²SCAN single point in our DFT code (135 atoms): 86 s on 16 vCPUs (AMD EPYC)."]}